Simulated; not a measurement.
{"formula": "MoTeSe", "space_group": "P6_3mc", "property": "one free layer's structure and bands, and the energy to peel it off the crystal", "method": {"name": "r²SCAN+rVV10", "program": "dft", "known_error": "In our tests its exfoliation energies lay within the wide scatter of measurements for three crystals and 35% under the one measurement for a fourth, the gaps of 11 monolayers were on average a fifth narrower than tunnelling spectra give on a substrate (which itself narrows them), and the ionisation energies of three dichalcogenides were within 0.15 eV of the usual values on a substrate, so that with the narrow gaps their affinities came out 0.4 to 0.6 eV too large, while wide-gap BN's ionisation energy was 1.5 eV too small."}, "notes": ["A layer's two faces differ, and the crystal's layers all point one way, so the free layer's energy includes that of the field across it, which the crystal lacks.", "The layer is polar, so its ionisation energies and affinities are for its lower face and then its upper one, by the heights in its structure.", "The layer's values leave out spin–orbit coupling, which can narrow a gap by several tenths of an eV, and move its edges, where they have Te states.", "The shortest contact between the crystal's layers is Te–Se.", "The layer was relaxed with about 14 Å of vacuum between its images, keeping its symmetry, and wasn't tested for distortions or unstable vibrations. Its cell is converged to about 0.3% by its stress, with any steps made between relaxations in fixed cells.", "The space group and the ground state are the bulk crystal's, as are the sizes of the errors in the later notes, though their warnings about the method hold for the layer too.", "The remaining notes are on the crystal's structure and ground state.", "Without spin–orbit coupling, a narrow gap in r²SCAN+rVV10 of a compound of Sb, Te, Hg or Tl can be too wide as well as too narrow."], "caution": "Some of these results are doubtful; see the notes after them.", "values": {"exfoliation_energy_meV_per_Å2": 25.0, "exfoliation_energy_meV_per_atom": 84, "layer_band_gap_eV": 1.38, "layer_gap_is_direct": true, "layer_valence_top_at": "K", "layer_conduction_bottom_at": "K", "layer_ionisation_energy_eV": [4.97, 5.76], "layer_electron_affinity_eV": [3.59, 4.38], "layer_step_in_vacuum_level_eV": 0.79, "layer_magnetic_order": "none", "layer_thickness_between_outermost_nuclei_Å": 3.45, "layer_strain_when_freed_percent": 0.0, "layer_spacing_in_the_crystal_Å": 6.79, "shortest_contact_between_layers_Å": 3.88}, "structure": {"free_layer": {"layer_group_in_its_standard_setting": "p3m1", "cell": {"a": 3.422, "b": 3.422, "gamma": 120.0}, "columns": ["element", "x", "y", "height_Å"], "atoms": [["Mo", 0.6667, 0.3333, 0.123], ["Te", 0.3333, 0.6667, -1.727], ["Se", 0.3333, 0.6667, 1.727]], "relaxed_in": "r²SCAN+rVV10"}, "bulk_crystal": {"cell": {"a": 3.422, "c": 13.589}, "sites": [["Mo", "2b", "1/3", "2/3", 0], ["Te", "2b", "1/3", "2/3", 0.3635], ["Se", "2b", "1/3", "2/3", 0.6179]], "relaxed_in": "r²SCAN+rVV10", "starting_structure": "a calculated one from the Open Quantum Materials Database"}}, "ground_state": {"method": "r²SCAN+rVV10", "program": "dft", "energy_above_hull_meV_per_atom": 24, "magnetic_order": "none"}, "notes_on_the_results": {"notes": ["Where the edges lie is less sure than the gap, since other valleys may come close.", "The layer's gap in HSE06 isn't given, since that is set up only for a layer with a gap of its own whose two faces' vacuum levels differ by under 0.5 eV.", "In the DFT code's r²SCAN+rVV10, with no dipole correction, the layer's gap is 1.25 eV with spin–orbit coupling and 1.38 eV without. Without the dipole correction, the field of the layer's images can move both these results, so neither can be set against the 1.38 eV that it has with that correction.", "The gap with spin–orbit coupling isn't given as a value, since its run lacks a dipole correction."]}, "run_times": {"this_property": ["r²SCAN+rVV10 single point, 8 runs: from 5 s (3 atoms, 49 k-points, cell with vacuum) to 34 s (6 atoms, 243 k-points) on 4 vCPUs (Intel Xeon), summing to 1.9 min.", "r²SCAN+rVV10 relaxation in a fixed cell, 2 runs (3 atoms, 81 k-points, cell with vacuum): 11 s (6 steps) and 11 s (5 steps) on 4 vCPUs (Intel Xeon).", "r²SCAN+rVV10 single point with band energies, 4 runs (3 atoms, 49 k-points, cell with vacuum): from 4 s (bands at 6 k-points) to 9 s (bands at 39 k-points) on 4 vCPUs (Intel Xeon), summing to 27 s.", "r²SCAN+rVV10+SOC single point with band energies (3 atoms, 36 k-points, bands at 9 k-points, cell with vacuum): 11 s on 4 vCPUs (Intel Xeon).", "r²SCAN+rVV10+SOC single point with band energies (3 atoms, 36 k-points, with a search for the band edges over many further k-points, cell with vacuum): 4 s on 16 vCPUs (AMD EPYC).", "Together these used 13 vCPU-minutes."]}}